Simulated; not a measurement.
{"formula": "C10H10N4O2", "space_group": "C2/c", "property": "refractive index and optical absorption", "method": {"name": "r²SCAN+rVV10 by independent particles, moved to HSE06's gap, without excitons, local fields, phonons or spin–orbit coupling", "program": "dft", "known_error": "In our tests on three crystals of molecules or rare-gas atoms the refractive index was 6 to 9% too high, partly because their relaxed cells are denser than the measured ones."}, "notes": ["Local fields, which are strong in a molecule or a molecular ion, would lower the index most along its bonds, and can halve the birefringence, though they hardly changed a carbonate's.", "The onsets rest on HSE06's gap, which is too narrow in such crystals, and leave out excitons, which lower a real edge and so take back much of that error, or reverse it. In our two tests, that gap lay 0.3 and 0.4 eV above the measured edge of absorption.", "Coordinates of k are in the reciprocal axes of the conventional cell.", "The remaining notes are on the crystal's structure and ground state.", "In a crystal of molecules, the gap in r²SCAN+rVV10 was typically 35 to 45% narrower than by G₀W₀ in our tests."], "caution": "The crystal's structure or ground state is in some doubt; see the notes after the results.", "values": {"refractive_index_at_long_wavelengths": 1.78, "electronic_permittivity": 3.17, "refractive_index_at_589_nm": 1.83, "refractive_index_at_589_nm_by_polarisation": {"at 23° from a": 1.62, "along b": 1.84, "at 48° from c": 2.03}, "birefringence_at_long_wavelengths": 0.349, "birefringence_at_589_nm": 0.411, "abbe_number": 19, "onset_of_direct_absorption_at_1_per_μm_eV": 3.78, "onset_above_band_gap_eV": 0.03, "onset_of_direct_absorption_at_10_per_μm_eV": 3.78, "direct_absorption_at_589_nm_per_μm": 0, "efficiency_of_an_ideal_solar_cell_0.5_μm_thick_by_direct_absorption_percent": 0.3}, "structure": {"cell": {"a": 11.029, "b": 9.47, "c": 9.722, "beta": 115.36}, "sites": [["C", "8f", 0.0245, 0.2466, 0.4482], ["C", "8f", 0.0568, 0.0237, 0.3249], ["C", "8f", 0.0849, 0.3242, 0.5958], ["C", "8f", 0.2004, 0.0625, 0.5661], ["C", "8f", 0.2239, 0.065, 0.0182], ["H", "8f", 0.0286, 0.4207, 0.5865], ["H", "8f", 0.0819, 0.2565, 0.6857], ["H", "8f", 0.1903, 0.3492, 0.6285], ["H", "8f", 0.2014, 0.3572, 0.919], ["H", "8f", 0.2478, 0.1157, 0.674], ["O", "8f", 0.0767, 0.2802, 0.161], ["N", "8f", 0.0928, 0.1209, 0.443], ["N", "8f", 0.1344, 0.0885, 0.8697]], "relaxed_in": "r²SCAN+rVV10", "starting_structure": "a measured one from the Crystallography Open Database"}, "ground_state": {"method": "r²SCAN+rVV10", "program": "dft", "energy_above_hull_meV_per_atom": 230, "magnetic_order": "none"}, "notes_on_the_results": {"notes": ["Every transition is moved up by 0.83 eV, which makes the least direct gap 3.78 eV, as in HSE06. The band gap in HSE06 is 3.75 eV, and without phonons nothing is absorbed between the two.", "The transition across r²SCAN+rVV10's least direct gap, at a point near k = (0, 0.57, 0), is weak: its Kane energy 2|p|²/m is 0.58 eV, as a mean over polarisations. The first transition at that point whose mean Kane energy is 1 eV or more lies 2.17 eV higher. But absorption is strong just above that gap, so the transition across the least direct gap doesn't describe the edge.", "The polarisations' onsets lie close together: their spread, from where one reaches 1 per μm to where all do, is 0.05 eV.", "Up to 11 eV, the mean ε₂, smoothed by 0.1 eV, has 6 peaks, of which the lowest in energy and the most prominent are 3.0 at 3.9 eV, 3.7 at 6.0 eV, 3.6 at 6.8 eV and 2.3 at 8.3 eV.", "The remaining notes are on the crystal's structure and ground state.", "Its volume ends 11% smaller and its cell's a ends 8% shorter than in the measured structure from which it began. The calculation leaves out thermal and zero-point expansion."]}, "run_times": {"this_property": ["HSE06 single point with band energies (52 atoms, 30 k-points, bands at 9 k-points): 24 s on 32 vCPUs (AMD EPYC).", "r²SCAN+rVV10 single point with independent-particle optics (52 atoms, 45 k-points, 200 bands, k·p interpolation between the k-points): 32 s on 16 vCPUs (AMD EPYC).", "r²SCAN+rVV10 single point with independent-particle optics (52 atoms, 45 k-points, 1 k-point for the optics, 71 empty bands): 21 s on 16 vCPUs (AMD EPYC).", "Together these used 27 vCPU-minutes."]}}